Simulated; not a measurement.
{"molecule": "AlCpH", "what": "The cross section and rate for the ionisation of (cyclopentadienyl)hydridoaluminium by electrons, with its polarisability, in the gas", "formula": "C5H6Al", "ligands": {"Cp": "cyclopentadienyl"}, "about": "Each species is calculated as one molecule in vacuum, in its lowest form found. Molecules are chosen to fill series, and some have never been made.", "series": ["The ions of MCpH, in the gas", "The ions of AlHX, in the gas", "The ions of AlCpX, in the gas", "The ions of AlCpHₙ, in the gas"], "method": {"structure": "The lowest form found of the neutral, a doublet, from starts that the learned potential OrbMol-v2 proposed. It was relaxed in ωB97X-D3(BJ), in PySCF.", "cross_section": "The binary-encounter-Bethe (BEB) model of Kim and Rudd (Phys. Rev. A 50, 3954), a formula with no fitted constant, on the binding and kinetic energies of Hartree–Fock orbitals from PySCF 2.15.1. Those are in def2-TZVP. The level with the largest share (96%) of the orbital that ωB97X-D3(BJ)'s ion lacks is moved to ωB97M-V's vertical ionisation energy, as is any that lies above that, and the others keep Hartree–Fock's energies, which are often too deep. The rates depend strongly on those levels, so they're rougher than the peak. It's the total over all the ions that a collision gives, but leaves out excitation followed by autoionisation. Orbitals of like energies are listed together. Atoms beyond Ne have that basis uncontracted, and SBKJC core potentials, after Huo and Kim (Chem. Phys. Lett. 319, 576). Ionisation from those cores is left out.", "on_G₀W₀'s_levels": "The same sum, on ωB97X-D3(BJ)'s orbitals in that basis, with their binding energies from PySCF's G₀W₀ (density-fitted, by analytic continuation), and with no level moved. Each estimates a band of the photoelectron spectrum, without spin–orbit coupling, though beyond about 20 eV a real band often breaks up into satellites. Levels that DFT puts deeper than 40 eV only keep DFT's energies, and are marked so. A level's make-up is Löwdin's, in the free atoms' orbitals. Each spin has levels of its own, which only roughly stand for the ion's multiplets.", "dipole_and_polarisability": "ωB97M-V without its VV10 term, in PySCF, with all electrons in x2c-TZVPPall and diffuse functions. The polarisability is the electronic part alone, from the dipole in small static fields."}, "checks_against_measurements": ["On 13 measured peak cross sections of main-group molecules (etchants, CO2 and halides of Si, Ga, Ge and Sn), BEB on Hartree–Fock's levels is off by a mean of 1.54 Å² (20.6%), and it misses the limits that were set beforehand (20% in values, 50% in their differences, and 85% of those with the right sign). Its mean signed error is -9.8%, and its largest is 3.71 Å². Its differences between related molecules are 38% off, and 10 of the 11 that are clearly not zero have the right sign. On those 13, BEB on G₀W₀'s levels is off by 22.7%, and misses the limits too. On 7 more (alcohols, oxides of nitrogen and C2H2), which are too few to judge, the two are off by 12.5% and 20.6%, or 16.1% and 19.5% with a rough value for SiMe4.", "The rates, and the cross sections away from the peak, aren't checked.", "On 240 measured photoelectron bands up to 20 eV, of 50 small closed-shell molecules with no metal (matched in order), G₀W₀ is off by a mean of 0.24 eV (1.6%) and at most 1.0 eV, which passes the limit of 3% that was set beforehand. On 58 measured first bands of closed shells, many with heavy atoms, G₀W₀ is off by a mean of 0.15 eV (1.3%) and at most 0.5 eV, which passes the limit of 3% that was set beforehand. Radicals' aren't checked.", "On 16 measured polarisabilities (of hydrides, halides, three metallocenes and OsO4), ωB97M-V is off by a mean of 0.31 Å³ (3.6%), which passes the limit of 6% that was set beforehand, as do its trends. It had no case like this one, so this counts as unchecked."], "vertical_ionisation_energy_eV": {"ωB97M-V": 6.37, "PBE0-D3(BJ)": 6.52, "r²SCAN-D4": 6.57, "B2GP-PLYP-D3(BJ)": 6.43, "CCSD(T)": 6.43}, "Hartree–Fock_orbitals_[binding_eV,kinetic_eV,electrons]": [[6.8, 16.0, 1, "moved to the ionisation energy"], [9.1, 26.8, 1], [9.6, 26.5, 2], [9.8, 24.3, 1], [11.5, 13.3, 1], [12.7, 14.3, 1], [14.8, 36.9, 4], [15.5, 34.4, 4], [16.2, 20.8, 1], [16.6, 18.8, 1], [19.8, 26.1, 2], [20.6, 35.9, 4], [26.7, 41.2, 4], [32.7, 37.1, 2], [306.1, 435.9, 10]], "BEB_cross_section_Å²": {"8 eV": 0.489, "10 eV": 1.18, "12 eV": 2.31, "15 eV": 3.99, "20 eV": 6.98, "30 eV": 11.2, "50 eV": 14.2, "70 eV": 14.6, "100 eV": 13.8, "200 eV": 10.6, "500 eV": 6.05, "1000 eV": 3.64}, "its_peak": {"eV": 65, "Å²": 14.6}, "BEB_rate_coefficient_for_Maxwellian_electrons_m³_per_s": {"kT = 2 eV": {"value": 1.5e-15, "with_the_methods'_highest_and_lowest_ionisation_energies": [1.3e-15, 1.5e-15]}, "kT = 3 eV": {"value": 7.1e-15, "with_the_methods'_highest_and_lowest_ionisation_energies": [6.6e-15, 7.1e-15]}, "kT = 5 eV": {"value": 3.1e-14, "with_the_methods'_highest_and_lowest_ionisation_energies": [3e-14, 3.1e-14]}, "kT = 10 eV": {"value": 1.2e-13, "with_the_methods'_highest_and_lowest_ionisation_energies": [1.2e-13, 1.2e-13]}}, "on_G₀W₀'s_levels": {"G₀W₀_levels_[binding_eV,kinetic_eV,electrons,make-up]": [[6.7, 15.7, 1, "35% Al 3p, 34% Al 3s"], [9.2, 27.9, 1, "82% C 2p"], [9.6, 27.7, 3, "86% C 2p"], [11.2, 14.2, 1, "44% H 1s"], [11.9, 14.8, 1, "49% H 1s"], [13.5, 37.4, 4, "78% C 2p"], [14.2, 35.4, 4, "71% C 2p, 26% H 1s"], [14.8, 20.2, 2, "77% C 2p"], [18.0, 26.4, 2, "57% C 2p, 29% H 1s"], [18.4, 36.7, 4, "48% C 2p, 25% C 2s"], [23.0, 42.0, 4, "55% C 2s, 30% C 2p"], [27.6, 37.5, 2, "61% C 2s, 25% C 2p"], [280.0, 435.4, 10, "99% C 1s", "DFT's"]], "BEB_cross_section_Å²": {"8 eV": 0.35, "10 eV": 1.02, "12 eV": 2.14, "15 eV": 4.11, "20 eV": 7.61, "30 eV": 12.3, "50 eV": 15.6, "70 eV": 15.9, "100 eV": 15.0, "200 eV": 11.5, "500 eV": 6.54, "1000 eV": 3.92}, "its_peak": {"eV": 64, "Å²": 15.9}, "BEB_rate_coefficient_for_Maxwellian_electrons_m³_per_s": {"kT = 2 eV": 1.3e-15, "kT = 3 eV": 6.8e-15, "kT = 5 eV": 3.2e-14, "kT = 10 eV": 1.3e-13}, "agreement": "Its first level, at 6.69 eV, is 5% above ωB97M-V's vertical ionisation energy. Its peak is 9% above that on Hartree–Fock's levels, and its rate at kT = 3 eV is 4% below theirs."}, "in_ωB97M-V": {"dipole_moment_D": 1.37, "mean_polarisability_Å³": 13.6}, "atoms_in_ωB97X-D3(BJ)_Å": "Al 0.000 0.000 0.000; C -1.726 1.055 1.276; C -1.033 1.962 0.422; C 0.312 2.027 0.859; C 0.471 1.099 1.915; C -0.805 0.527 2.190; H -2.764 0.773 1.183; H -1.468 2.542 -0.380; H 1.097 2.615 0.408; H 1.387 0.901 2.454; H -1.008 -0.237 2.927; H 1.186 0.136 -1.107", "run_times": ["ωB97X-D3(BJ) relaxations of a neutral species, with its vibrations, and its single points in four functionals and with spin–orbit coupling, and its ions at that structure, its Hartree–Fock orbitals and its dipole in small fields, in PySCF (12 atoms): 1,114 s on 4 vCPUs (Intel Xeon).", "ωB97X-D3(BJ) single points of a neutral and its cation, with the neutral's Hartree–Fock orbitals and G0W0 levels, in PySCF (12 atoms): 79 s on 4 vCPUs (Intel Xeon)."]}